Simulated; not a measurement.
{"formula": "Ba4Sr3Zn", "space_group": "P4/mmm", "property": "magnetic moments under pressure", "method": {"name": "r²SCAN, from cells of slightly less and more volume with the shape and atoms relaxed, at 0 K", "program": "dft", "known_error": "In our tests of r²SCAN on three strongly magnetic metals, the net moment's fall with pressure was within 12% of the measured one in two of them, but three times too small in YFe₂, and in 29 crystals whose d ln m/d ln V was 1 or more, another meta-GGA found no magnetic order in half, and typically differed by a factor of two in the rest."}, "notes": ["The remaining notes are on the crystal's structure and ground state.", "r²SCAN can give a metal moments that are too large, or that the real one lacks, and can choose the wrong order."], "caution": "The crystal's structure or ground state is in some doubt; see the notes after the results.", "values": {"log_moment_slope_with_log_volume": 0.01, "hydrostatic_bulk_modulus_GPa": 12.1}, "structure": {"cell": {"a": 4.205, "c": 24.578}, "sites": [["Ba", "2g", 0, 0, 0.1399], ["Ba", "2g", 0, 0, 0.4223], ["Sr", "1c", 0.5, 0.5, 0], ["Sr", "2h", 0.5, 0.5, 0.2782], ["Zn", "1d", 0.5, 0.5, 0.5]], "relaxed_in": "r²SCAN", "starting_structure": "a calculated one from the Alexandria database"}, "ground_state": {"method": "r²SCAN", "program": "dft", "energy_above_hull_meV_per_atom": 7, "magnetic_order": "ferromagnetic", "kind_of_order_is_decided_in_this_method": false}, "notes_on_the_results": {"notes": ["With 2% less and more volume (steps of 0.02 in ln V), and the shape and atoms relaxed, in the same magnetic order, the pressure changes by +0.25 and −0.23 GPa, which is a bulk modulus of 12.1 GPa. Each 1% of volume changes a by 0.34% and c by 0.32%.", "The integral of the spin density's size, which is 0.47 μB per atom, changes by −0.03% when squeezed and by +0.02% when stretched, so d ln m/d ln V is 0.01. The net moment changes by −0.029 and +0.026 μB per formula unit.", "The remaining notes are on the crystal's structure and ground state.", "The magnetic order is undecided, since a rougher run with opposed spins, which are slight within the atomic spheres, ended near or below parallel spins and wasn't followed up."]}, "run_times": {"this_property": ["r²SCAN relaxation in a fixed cell, 5 runs (8 atoms, 196 k-points, spin-polarised): from 25 s (1 step) to 54 s (3 steps) on 16 vCPUs (AMD EPYC), summing to 3.1 min."]}}